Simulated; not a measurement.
{"formula": "LaRhIrO6", "space_group": "P-31c", "property": "lattice thermal conductivity", "of": {"temperature_K": 600}, "method": {"name": "the phonons' Boltzmann equation with three-phonon, four-phonon and isotope scattering but none by spins, and wave-like tunnelling between branches, on forces from r²SCAN", "program": "The DFT code, phono3py 4.13 and FourPhonon 1.3, with our own scripts for the force constants", "known_error": "In our test of r²SCAN near 300 K on 44 crystals that are bonded in three dimensions, it lay typically 13% above single crystals' measured values and 50% above polycrystals', and one in ten was off by a factor of 2. None of those was a metal or a magnet, or held hydrogen."}, "notes": ["Rh and Ir are ordered here on sites with like surroundings, over which a real sample may mix them at random. The conductivity is the ordered model's. Scattering by disorder is left out, so the disordered alloy's may be several times lower, above all where it mixes unlike masses.", "The conductivity is a mean over directions, for the perfect lattice as it is at 0 K, whether or not that survives to this temperature.", "The force constants were fitted to the forces in 76 randomly displaced supercells, with Born charges found by perturbation theory with PBEsol+U, on the crystal as relaxed in that, with a U of 2.5 eV on Ir and 3.5 eV on Rh.", "The forces are those of the antiferromagnetic state that was calculated, at 0 K. Heat that the spins carry is left out, and so is their scattering of phonons. That scattering would lower the lattice's part, above all where the spins are disordered. In our test at 300 K, MnF₂, MnO and MnTe, and NiO and Fe₂O₃ with a U, came out at 0.7 to 1.4 times their measured conductivities, but Cr₂O₃ at 3.4 times.", "The strongest bonds set the cubic forces' share, which says little of a loosely held atom.", "The carriers' medians are weighted by the heat that each mode carries, and that of the free path needn't be the product of the other two. These medians follow whichever modes still carry the heat, so more scattering can raise them.", "Branches are counted from the lowest at each wavevector.", "The phonons' mesh has 405 wavevectors, and a listed mode's share of the heat is that of all its equivalent wavevectors together. The modes nearest Γ also stand for the longer waves that the mesh misses, so their shares, and those of the lowest frequencies, depend on the mesh.", "Tunnelling between branches is in the conductivity, and is left out of the shares of the heat and of the medians.", "The heat capacity and the diffusivity too are the vibrations' alone.", "Wavevectors q are in the reciprocal axes of the conventional cell.", "The values leave out spin–orbit coupling.", "The remaining notes are on the crystal's structure and ground state.", "The magnetic orders were compared without spin–orbit coupling, which is strong on Rh and Ir, and can change which is lowest.", "r²SCAN can choose the wrong magnetic order, or give one to a crystal that really has none."], "caution": "Some of these results are doubtful; see the notes after them.", "values": {"conductivity_W_per_m_K": 2.6, "conductivity_by_axis_W_per_m_K": {"a": 2.8, "b": 2.8, "c": 2.2}, "isotopically_pure_conductivity_W_per_m_K": 2.6, "conductivity_in_100_nm_grains_W_per_m_K": 2.3, "conductivity_by_axis_within_one_100_nm_grain_W_per_m_K": {"a": 2.5, "b": 2.5, "c": 1.9}, "frequency_below_which_heat_is_carried_in_100_nm_grains_cm-1": {"50%": 70, "90%": 218}, "percent_of_heat_by_the_lowest_three_branches_in_100_nm_grains": 49, "lattice_thermal_diffusivity_mm2_per_s": 0.91, "isochoric_heat_capacity_MJ_per_m3_K": 2.85, "heat_carriers": {"median_free_path_nm": 7.8, "median_speed_km_per_s": 2.2, "median_lifetime_ps": 4.0, "percent_of_heat_capacity_that_carries_half_the_heat": 2.1}, "frequency_below_which_heat_is_carried_cm-1": {"50%": 64, "90%": 205}, "percent_of_heat_by_frequency_cm-1": {"0 to 50": 34, "50 to 100": 41, "100 to 150": 9, "150 to 200": 5, "200 to 250": 3, "250 to 300": 2, "300 to 350": 1, "over 350": 4}, "percent_of_heat_by_branch": {"1": 15, "2": 17, "3": 22, "4": 8, "5": 8, "6": 3, "7 to 54": 26}, "modes_that_carry_the_most_heat": [{"branch": 3, "at": "q = (1/9, 0, 0)", "equivalent_wavevectors": 6, "frequency_cm-1": 46, "speed_km_per_s": 5.4, "lifetime_ps": 11, "percent_of_heat": 6.8}, {"branch": 3, "at": "q = (1/9, 0, 1/5)", "equivalent_wavevectors": 12, "frequency_cm-1": 55, "speed_km_per_s": 4.8, "lifetime_ps": 5.1, "percent_of_heat": 4.2}, {"branch": 1, "at": "q = (1/9, 0, 1/5)", "equivalent_wavevectors": 12, "frequency_cm-1": 24, "speed_km_per_s": 2.3, "lifetime_ps": 21, "percent_of_heat": 4.0}, {"branch": 2, "at": "q = (1/9, 0, 1/5)", "equivalent_wavevectors": 12, "frequency_cm-1": 26, "speed_km_per_s": 2.8, "lifetime_ps": 11, "percent_of_heat": 2.9}, {"branch": 3, "at": "q = (0, 0, 1/5)", "equivalent_wavevectors": 2, "frequency_cm-1": 30, "speed_km_per_s": 4.5, "lifetime_ps": 24, "percent_of_heat": 2.9}, {"branch": 2, "at": "q = (1/9, 0, 0)", "equivalent_wavevectors": 6, "frequency_cm-1": 24, "speed_km_per_s": 3.0, "lifetime_ps": 10.0, "percent_of_heat": 1.9}, {"branch": 5, "at": "q = (1/9, 0, 2/5)", "equivalent_wavevectors": 12, "frequency_cm-1": 71, "speed_km_per_s": 3.7, "lifetime_ps": 4.7, "percent_of_heat": 1.8}, {"branch": 5, "at": "q = (1/9, 1/9, 0)", "equivalent_wavevectors": 6, "frequency_cm-1": 76, "speed_km_per_s": 4.5, "lifetime_ps": 4.8, "percent_of_heat": 1.5}], "heat_capacity_weighted_anharmonic_linewidth_percent_of_frequency": 2.7, "cubic_forces_at_classical_thermal_displacements_percent_of_harmonic": 22, "four_phonon_percent_of_heat_carrying_phonons_scattering": 10, "tunnelling_percent_of_conductivity": 14}, "structure": {"cell": {"a": 5.223, "c": 10.284}, "sites": [["La", "2b", 0, 0, 0], ["Rh", "2c", "1/3", "2/3", 0.25], ["Ir", "2d", "2/3", "1/3", 0.25], ["O", "12i", 0.007, 0.3706, 0.6461]], "relaxed_in": "r²SCAN", "starting_structure": "a calculated one from the Alexandria database"}, "ground_state": {"method": "r²SCAN", "program": "dft", "energy_above_hull_meV_per_atom": 47, "magnetic_order": "antiferromagnetic"}, "notes_on_the_results": {"notes": ["The conductivity would be 10% higher without four-phonon scattering, and unchanged in the relaxation-time approximation.", "Our own correction for the longest sound waves, which phono3py's mesh samples poorly, gives 9% of the conductivity.", "The grains' walls are taken to scatter every phonon. The conductivity in grains includes 0.38 W/(m K) of tunnelling, which was calculated again with the walls' scattering added to the modes' widths. The values by axis within one grain include tunnelling.", "Tunnelling isn't calculated again for the mean values without four-phonon scattering and with one isotope of each element, but is held at 0.37 W/(m K).", "By the fitted force constants, the lowest optical mode at Γ is 69 cm⁻¹, moving the atoms mostly perpendicular to c, with 51% of its kinetic energy on Ir, 26% on Rh and 23% on O; and the lowest mode of the waves that double the cell, at M, is 35 cm⁻¹, moving the atoms mostly perpendicular to c, with 43% of its kinetic energy on La, 27% on Ir, 16% on O and 14% on Rh. Under 40 cm⁻¹ the fit can be off by tens of cm⁻¹, and can hide a weak instability. A mode can be low because its atoms are heavy, so these shares needn't show which atom is held most loosely.", "A separate calculation of its harmonic spectrum, by frozen waves, found no imaginary mode at its own wavevectors.", "The remaining notes are on the crystal's structure and ground state.", "Without a U, the gap in r²SCAN of a compound with moments on an open d shell can be several times too narrow."]}, "run_times": {"this_property": ["Drawing of randomly displaced supercells: 3 s on 4 vCPUs (Intel Xeon).", "r²SCAN single point, 82 runs (spin-polarised): from 28 s (54 atoms, 3×3×3 k-mesh) to 9.6 min (90 atoms, 30 k-points) on 16 vCPUs, summing to 2.7 h.", "PBEsol+U single point, 14 runs (18 atoms, spin-polarised): from 13 s (32 k-points, light settings) to 75 s (48 k-points) on 4 vCPUs (Intel Xeon), summing to 9.0 min.", "PBEsol+U search for the lowest filling of the orbitals, 2 runs (18 atoms, 12 k-points, spin-polarised, light settings): 10 to 60 s each on 4 vCPUs (Intel Xeon).", "PBEsol+U relaxation (18 atoms, 75 k-points, spin-polarised, 5 steps): 9 s on 16 vCPUs (AMD EPYC).", "PBEsol+U single point with band energies, 3 runs (18 atoms, 196 k-points, spin-polarised): from 13 s (bands at 45 k-points) to 23 s (bands at 73 k-points) on 16 vCPUs (AMD EPYC), summing to 52 s.", "PBEsol+U DFPT permittivity and Born charges with their ground state (18 atoms, 196 k-points, further k-points of its own for the field's response, spin-polarised): 57 s on 16 vCPUs (AMD EPYC).", "phono3py and FourPhonon, phonon Boltzmann transport with three-phonon scattering and randomly sampled four-phonon processes, after a fit of force constants to given forces (18 atoms, 405 three-phonon q-points): 3.9 min on 16 vCPUs (AMD EPYC).", "Together these used 45 vCPU-hours."]}}